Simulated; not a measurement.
{"material": "amorphous SiO₂/largely crystalline HfO₂ with an oxide layer of 50% Ce and 50% Te", "family": "dipole layers between amorphous silica and largely crystalline hafnia", "design": {"dopant": "Ce", "codopant": "Te", "share": 50}, "added_cations_1e14_per_cm2": {"Ce": 3.63, "Te": 3.63}, "method": "Learned potentials made this structure. NEP89 quenched the two films, and PET-MAD relaxed them, and then, with every mass set to 25 u, melted the middle of the stack at 5000 K, held it at 3200 K for 4.5 ps, cooled it to 1400 K in 9 ps and then to 100 K, and relaxed it. r²SCAN at 500 eV (PAW, Γ point, dipole correction) then relaxed it for up to 12 steps, towards 0.12 eV/Å. Atoms tagged 0 stayed where the potentials put them, and those tagged 2 moved as one body. The undoped stacks' and crystalline oxides' values were calculated beforehand in the DFT code, with the same PAW files. A threshold shift is the vacuum step of a blank, which is the same stack with a layer of HfO₂, less this stack's.", "check_against_measurements": "This method missed its check: for six elements, differences between mean shifts were 0.32 V off, where 0.25 was allowed and predicting no change gives 0.44. That supports a large change's direction, and not its size. The other quantities are unchecked. No measured shift was compared for Ce. No measured shift was compared for Te.", "limits": "There is no silicon channel, gate metal or fixed charge, and the layer was put at the interface by hand. The potentials have no explicit long-range electrostatics. PET-MAD's energies favour large dipoles more than r²SCAN's do, so it probably exaggerates differences between layers. The slab's free faces can set its gap. The melt's height is fixed by an assumed volume for each oxide, which the added thickness mostly repeats.", "note": "This is one small glass. Its step scatters from glass to glass by 0.6 to 1.2 V, depending on the layer, so only the mean of many is a prediction. A state's shares are as the DFT code divides it among the atoms, and another division would give other shares.", "zero_of_the_shifts": "The blank only adds HfO₂ to HfO₂, which should shift nothing, yet its vacuum step lies 0.26 ± 0.05 V from that of the stack with no layer, for an unknown cause. So the zero of these shifts is unsure by about that much, and those from the blank were mostly more negative than the measured ones.", "threshold_shift_of_all_cells_V": {"mean": -0.607, "standard_error": 0.07, "cells": 121, "mean_from_the_stack_with_no_layer": -0.352}, "r2SCAN": {"vacuum_step_hafnia_less_silica_eV": 0.169, "slab_gap_eV": 1.53, "highest_filled_state_shares": {"O": 0.86, "Si": 0.0, "Hf": 0.03, "Ce": 0.01, "Te": 0.1}, "lowest_empty_state_shares": {"O": 0.04, "Si": 0.0, "Hf": 0.0, "Ce": 0.95, "Te": 0.0}, "threshold_shift_V": -1.662, "largest_force_left_eV_per_angstrom": 0.89, "dopants": {"Ce": {"effective_coordination_number": 5.52, "oxygen_bond_angstrom": 2.26, "share_of_its_oxygens_on_Si": 0.11, "share_of_its_oxygens_on_Hf": 0.78}, "Te": {"effective_coordination_number": 3.18, "oxygen_bond_angstrom": 1.914, "share_of_its_oxygens_on_Si": 0.23, "share_of_its_oxygens_on_Hf": 0.54}}, "Si_O_Si_bridges": 44, "oxygens_on_one_Si": 9, "O_O_bonds": 0}, "HSE06_on_that_structure": {"vacuum_step_hafnia_less_silica_eV": 0.211, "slab_gap_eV": 2.805}, "structure_from_the_learned_potentials": {"cell_angstrom": [10.5, 10.5, 30.0], "elements": "O Si Si O O Si Si O O Si O O Si O O O O O Si O O O O O O O O O Si O O Si O O O Si Si O O O Si O O O Si O O Si O O Si Si Si O Si O O O O Si O O Si Si Si O Si Si O O O O Hf Hf O Hf Hf O O O Hf Hf O O O O O O O O O O Hf O O O Hf Hf Hf O O O O O O Hf O Hf O O O O O O O O O Hf Hf Hf O O O Hf O O O Hf O O Hf Hf Hf O O Hf O O Hf O O Hf O Hf O Ce Ce O Te Te Te O O O O Te O O O O O O O O Ce O Ce O", "tags": "100010111110100100110000101010101110111100001000010111000110101000100110121112112212122212122221121221112221121211222221211111121211212222111122111111111111111111111111", "positions_angstrom": [[10.248, 0.035, 10.14], [2.773, 7.508, 6.203], [5.548, 6.995, 7.007], [3.584, 1.217, 7.948], [3.572, 10.474, 10.317], [3.217, 6.475, 8.713], [10.112, 5.02, 10.726], [2.084, 2.921, 12.888], [1.837, 0.81, 14.345], [1.886, 10.307, 15.631], [7.718, 2.635, 9.256], [2.497, 7.604, 7.802], [0.985, 1.976, 13.648], [8.548, 8.969, 6.045], [0.393, 4.509, 6.782], [0.14, 9.016, 12.301], [6.854, 7.806, 7.519], [10.115, 5.268, 9.144], [3.721, 1.472, 9.571], [2.661, 8.942, 15.203], [9.142, 8.653, 8.615], [6.147, 5.694, 6.245], [2.276, 0.732, 5.815], [8.913, 0.657, 7.582], [1.02, 4.352, 11.016], [10.33, 0.14, 5.438], [0.134, 1.247, 12.441], [8.212, 4.478, 7.489], [10.045, 10.425, 11.779], [4.796, 1.503, 5.665], [8.998, 4.044, 11.352], [2.027, 4.667, 6.735], [3.238, 6.88, 10.263], [8.473, 10.293, 12.189], [5.198, 2.055, 9.901], [0.05, 9.358, 9.036], [6.193, 3.264, 9.484], [2.484, 0.731, 16.835], [5.858, 10.179, 11.85], [1.83, 7.135, 12.274], [6.69, 4.342, 6.946], [7.545, 0.778, 5.322], [4.416, 7.71, 6.051], [2.776, 3.269, 6.326], [7.231, 0.502, 11.47], [5.593, 3.934, 8.088], [2.401, 5.958, 5.767], [9.656, 5.201, 7.597], [9.346, 6.672, 6.986], [7.222, 2.041, 11.92], [8.824, 0.057, 6.05], [2.383, 3.645, 11.478], [0.571, 7.703, 11.462], [0.814, 8.213, 9.928], [1.202, 10.078, 6.143], [2.55, 5.073, 8.223], [4.798, 6.534, 8.367], [9.975, 6.479, 11.466], [2.728, 2.514, 10.313], [6.364, 1.635, 6.079], [6.432, 4.234, 10.762], [6.475, 1.238, 7.661], [7.496, 3.669, 11.905], [3.366, 1.736, 6.432], [7.773, 1.135, 8.644], [0.888, 9.844, 7.733], [3.334, 6.503, 12.01], [8.456, 7.984, 7.311], [6.737, 3.186, 5.834], [3.451, 4.851, 11.644], [7.429, 0.164, 9.876], [1.851, 8.677, 5.549], [4.427, 8.653, 20.414], [4.632, 2.13, 24.253], [6.584, 4.622, 21.092], [8.411, 3.099, 20.64], [1.075, 7.855, 20.61], [2.881, 0.982, 24.677], [4.529, 0.021, 19.562], [0.81, 9.02, 19.002], [2.879, 10.048, 23.149], [6.384, 10.046, 23.148], [0.548, 6.123, 14.565], [4.631, 3.383, 22.671], [2.491, 9.706, 20.969], [6.384, 8.673, 24.618], [9.882, 8.672, 24.629], [8.142, 8.635, 22.666], [6.53, 9.929, 21.031], [2.879, 6.234, 24.678], [10.216, 0.713, 18.358], [4.632, 0.659, 22.862], [9.879, 4.792, 23.154], [8.131, 5.911, 22.858], [6.382, 0.981, 24.676], [2.162, 1.864, 19.721], [4.928, 3.771, 20.55], [4.631, 7.381, 24.249], [2.302, 6.996, 14.977], [1.123, 8.635, 22.666], [8.134, 3.385, 22.669], [10.131, 2.033, 20.667], [6.461, 2.09, 20.933], [2.602, 3.944, 18.452], [1.13, 0.662, 22.86], [2.878, 4.794, 23.156], [4.63, 5.908, 22.863], [1.212, 3.669, 20.151], [9.612, 7.189, 20.398], [6.383, 3.423, 24.624], [4.419, 7.826, 18.486], [8.133, 0.662, 22.857], [9.847, 9.764, 21.059], [6.552, 8.623, 16.225], [1.13, 3.384, 22.673], [2.877, 8.674, 24.617], [6.381, 6.233, 24.676], [8.133, 2.129, 24.251], [6.381, 4.795, 23.153], [3.387, 2.177, 17.861], [4.632, 8.633, 22.666], [2.678, 6.352, 16.756], [2.984, 4.428, 21.02], [9.794, 9.312, 17.533], [10.49, 2.803, 14.638], [7.265, 2.386, 15.991], [9.806, 4.548, 20.914], [8.133, 7.381, 24.249], [5.095, 2.462, 18.968], [9.877, 3.421, 24.627], [6.358, 7.486, 18.09], [0.792, 0.418, 20.059], [1.128, 7.382, 24.25], [7.953, 8.825, 18.607], [9.878, 6.229, 24.678], [9.882, 10.043, 23.151], [9.881, 0.978, 24.678], [1.129, 5.909, 22.862], [3.118, 5.992, 18.639], [8.924, 4.468, 16.392], [9.913, 7.328, 17.229], [8.093, 8.444, 20.603], [2.881, 3.424, 24.629], [1.13, 2.128, 24.255], [7.907, 3.063, 18.677], [9.613, 5.718, 18.441], [9.355, 5.006, 14.386], [8.372, 0.184, 16.619], [6.689, 0.532, 15.794], [4.865, 9.056, 10.63], [6.238, 7.316, 14.852], [7.466, 5.858, 18.299], [6.285, 7.584, 20.205], [0.375, 9.846, 15.985], [4.472, 3.269, 16.566], [6.254, 0.793, 19.498], [5.481, 0.572, 17.189], [7.452, 4.274, 13.366], [3.006, 7.205, 20.473], [5.783, 6.18, 16.301], [3.659, 6.342, 13.669], [4.934, 5.112, 18.958], [1.181, 5.928, 19.463], [4.382, 7.989, 12.087], [6.234, 4.034, 17.267], [8.005, 6.823, 14.598], [9.485, 2.357, 17.015], [0.062, 3.6, 18.376]]}, "structure_after_r2SCAN": {"cell_angstrom": [10.5, 10.5, 30.0], "elements": "O Si Si O O Si Si O O Si O O Si O O O O O Si O O O O O O O O O Si O O Si O O O Si Si O O O Si O O O Si O O Si O O Si Si Si O Si O O O O Si O O Si Si Si O Si Si O O O O Hf Hf O Hf Hf O O O Hf Hf O O O O O O O O O O Hf O O O Hf Hf Hf O O O O O O Hf O Hf O O O O O O O O O Hf Hf Hf O O O Hf O O O Hf O O Hf Hf Hf O O Hf O O Hf O O Hf O Hf O Ce Ce O Te Te Te O O O O Te O O O O O O O O Ce O Ce O", "tags": "100010111110100100110000101010101110111100001000010111000110101000100110121112112212122212122221121221112221121211222221211111121211212222111122111111111111111111111111", "positions_angstrom": [[10.206, 0.05, 10.084], [2.773, 7.508, 6.203], [5.548, 6.995, 7.007], [3.584, 1.217, 7.948], [3.536, 10.564, 10.355], [3.217, 6.475, 8.713], [10.06, 5.004, 10.735], [2.454, 2.724, 12.693], [2.368, 0.348, 13.823], [2.199, 10.014, 15.221], [7.703, 2.643, 9.249], [2.497, 7.604, 7.802], [1.489, 1.638, 13.414], [8.548, 8.969, 6.045], [0.393, 4.509, 6.782], [0.011, 8.985, 12.244], [6.854, 7.806, 7.519], [10.115, 5.268, 9.144], [3.693, 1.516, 9.552], [2.73, 8.502, 15.085], [9.142, 8.653, 8.615], [6.147, 5.694, 6.245], [2.276, 0.732, 5.815], [8.913, 0.657, 7.582], [0.869, 4.211, 11.191], [10.33, 0.14, 5.438], [0.406, 1.17, 12.272], [8.212, 4.478, 7.489], [10.064, 10.442, 11.722], [4.796, 1.503, 5.665], [8.882, 4.109, 11.387], [2.027, 4.667, 6.735], [3.262, 6.967, 10.235], [8.52, 10.518, 12.212], [5.172, 2.078, 9.905], [0.05, 9.358, 9.036], [6.176, 3.272, 9.481], [2.866, 0.438, 16.371], [5.871, 10.253, 11.884], [1.786, 7.124, 12.234], [6.69, 4.342, 6.946], [7.545, 0.778, 5.322], [4.416, 7.71, 6.051], [2.776, 3.269, 6.326], [7.216, 0.6, 11.484], [5.593, 3.934, 8.088], [2.401, 5.958, 5.767], [9.656, 5.201, 7.597], [9.346, 6.672, 6.986], [7.13, 2.143, 11.903], [8.824, 0.057, 6.05], [2.386, 3.649, 11.368], [0.541, 7.697, 11.435], [0.831, 8.228, 9.912], [1.202, 10.078, 6.143], [2.55, 5.073, 8.223], [4.798, 6.534, 8.367], [9.948, 6.484, 11.396], [2.655, 2.628, 10.085], [6.364, 1.635, 6.079], [6.366, 4.308, 10.711], [6.475, 1.238, 7.661], [7.353, 3.772, 11.92], [3.366, 1.736, 6.432], [7.773, 1.135, 8.644], [0.888, 9.844, 7.733], [3.309, 6.551, 11.959], [8.456, 7.984, 7.311], [6.737, 3.186, 5.834], [3.363, 4.912, 11.453], [7.422, 0.195, 9.897], [1.851, 8.677, 5.549], [5.208, 7.979, 20.028], [5.394, 1.416, 23.846], [7.369, 3.899, 20.669], [9.156, 2.505, 20.203], [1.846, 7.217, 20.232], [3.643, 0.268, 24.27], [5.244, -0.65, 19.215], [1.537, 8.385, 18.608], [3.64, 9.333, 22.743], [7.146, 9.332, 22.741], [1.065, 5.264, 14.22], [5.393, 2.669, 22.264], [3.219, 9.034, 20.571], [7.146, 7.959, 24.211], [10.644, 7.958, 24.222], [8.904, 7.921, 22.26], [7.308, 9.222, 20.592], [3.641, 5.52, 24.271], [10.86, 0.013, 18.08], [5.394, -0.056, 22.455], [10.641, 4.078, 22.747], [8.893, 5.197, 22.451], [7.144, 0.267, 24.269], [2.869, 1.21, 19.283], [5.688, 3.081, 20.151], [5.393, 6.666, 23.843], [2.442, 6.538, 15.02], [1.885, 7.92, 22.26], [8.896, 2.671, 22.262], [10.87, 1.386, 20.281], [7.216, 1.372, 20.533], [3.348, 3.313, 18.065], [1.892, -0.052, 22.454], [3.64, 4.08, 22.749], [5.392, 5.194, 22.456], [1.925, 3.012, 19.752], [10.42, 6.484, 20.008], [7.145, 2.708, 24.217], [5.194, 7.123, 18.151], [8.895, -0.053, 22.451], [10.598, 9.056, 20.664], [7.077, 7.817, 15.936], [1.892, 2.669, 22.267], [3.639, 7.96, 24.211], [7.143, 5.519, 24.27], [8.895, 1.414, 23.845], [7.143, 4.081, 22.746], [4.106, 1.57, 17.426], [5.394, 7.919, 22.26], [3.357, 5.735, 16.524], [3.752, 3.762, 20.589], [10.499, 8.689, 17.134], [11.098, 2.305, 14.579], [8.018, 1.609, 15.47], [10.571, 3.892, 20.539], [8.895, 6.666, 23.842], [5.814, 1.788, 18.581], [10.639, 2.706, 24.221], [7.107, 6.602, 17.76], [1.538, -0.234, 19.722], [1.89, 6.668, 23.844], [8.889, 7.803, 18.141], [10.64, 5.515, 24.272], [10.643, 9.328, 22.745], [10.643, 0.263, 24.272], [1.891, 5.195, 22.456], [3.916, 5.32, 18.36], [9.451, 3.816, 16.061], [11.187, 6.869, 16.491], [8.888, 7.707, 20.22], [3.643, 2.709, 24.222], [1.892, 1.414, 23.849], [8.596, 2.13, 18.256], [10.515, 5.245, 17.908], [9.814, 4.335, 14.111], [8.798, -0.56, 16.583], [7.327, -0.226, 15.454], [4.838, 9.158, 10.679], [6.962, 6.488, 14.536], [8.403, 5.073, 18.066], [7.063, 6.873, 19.845], [0.605, 9.935, 15.561], [5.21, 2.673, 16.163], [6.963, 0.113, 19.109], [5.974, 0.068, 16.679], [7.281, 4.343, 13.392], [3.775, 6.538, 20.145], [6.644, 5.347, 16.019], [3.739, 6.262, 13.531], [5.774, 4.47, 18.562], [1.939, 5.292, 19.081], [4.265, 8.133, 12.102], [7.042, 3.228, 16.858], [8.813, 6.355, 14.447], [10.216, 1.563, 16.68], [0.702, 3.048, 18.017]]}, "run_times": ["melt and quench of 2 cells with the learned potential PET-MAD, 64 runs (168 atoms): 3,313 to 7,117 s each on 4 vCPUs (AMD EPYC).", "r²SCAN relaxation, 127 runs (168 atoms): 425 to 18,325 s each on 16 vCPUs (AMD EPYC, Intel Xeon).", "HSE06 single point, 4 runs (168 atoms): 764 to 3,109 s each on 16 vCPUs (AMD EPYC, Intel Xeon)."]}